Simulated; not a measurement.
{"material": "amorphous SiO₂/largely crystalline HfO₂ with an oxide layer of 75% Mo and 25% Te", "family": "dipole layers between amorphous silica and largely crystalline hafnia", "design": {"dopant": "Te", "codopant": "Mo", "share": 75}, "added_cations_1e14_per_cm2": {"Mo": 5.44, "Te": 1.81}, "method": "Learned potentials made this structure. NEP89 quenched the two films, and PET-MAD relaxed them, and then, with every mass set to 25 u, melted the middle of the stack at 5000 K, held it at 3200 K for 4.5 ps, cooled it to 1400 K in 9 ps and then to 100 K, and relaxed it. r²SCAN at 500 eV (PAW, Γ point, dipole correction) then relaxed it for up to 12 steps, towards 0.12 eV/Å. Atoms tagged 0 stayed where the potentials put them, and those tagged 2 moved as one body. The undoped stacks' and crystalline oxides' values were calculated beforehand in the DFT code, with the same PAW files. A threshold shift is the vacuum step of a blank, which is the same stack with a layer of HfO₂, less this stack's.", "check_against_measurements": "This method missed its check: for six elements, differences between mean shifts were 0.32 V off, where 0.25 was allowed and predicting no change gives 0.44. That supports a large change's direction, and not its size. The other quantities are unchecked. No measured shift was compared for Mo. No measured shift was compared for Te.", "limits": "There is no silicon channel, gate metal or fixed charge, and the layer was put at the interface by hand. The potentials have no explicit long-range electrostatics. PET-MAD's energies favour large dipoles more than r²SCAN's do, so it probably exaggerates differences between layers. The slab's free faces can set its gap. The melt's height is fixed by an assumed volume for each oxide, which the added thickness mostly repeats.", "note": "This is one small glass. Its step scatters from glass to glass by 0.6 to 1.2 V, depending on the layer, so only the mean of many is a prediction. A state's shares are as the DFT code divides it among the atoms, and another division would give other shares.", "zero_of_the_shifts": "The blank only adds HfO₂ to HfO₂, which should shift nothing, yet its vacuum step lies 0.26 ± 0.05 V from that of the stack with no layer, for an unknown cause. So the zero of these shifts is unsure by about that much, and those from the blank were mostly more negative than the measured ones.", "threshold_shift_of_all_cells_V": {"mean": -0.479, "standard_error": 0.072, "cells": 123, "mean_from_the_stack_with_no_layer": -0.195}, "r2SCAN": {"vacuum_step_hafnia_less_silica_eV": -2.094, "slab_gap_eV": 1.807, "highest_filled_state_shares": {"Si": 0.04, "O": 0.94, "Hf": 0.0, "Te": 0.02, "Mo": 0.0}, "lowest_empty_state_shares": {"Si": 0.0, "O": 0.39, "Hf": 0.03, "Te": 0.0, "Mo": 0.58}, "threshold_shift_V": 0.828, "largest_force_left_eV_per_angstrom": 0.396, "dopants": {"Mo": {"effective_coordination_number": 4.17, "oxygen_bond_angstrom": 1.816, "share_of_its_oxygens_on_Si": 0.11, "share_of_its_oxygens_on_Hf": 0.67}, "Te": {"effective_coordination_number": 3.4, "oxygen_bond_angstrom": 1.906, "share_of_its_oxygens_on_Si": 1.0, "share_of_its_oxygens_on_Hf": 0.0}}, "Si_O_Si_bridges": 43, "oxygens_on_one_Si": 11, "O_O_bonds": 0}, "structure_from_the_learned_potentials": {"cell_angstrom": [10.5, 10.5, 31.0], "elements": "Si O Si O O O O O O Si O O Si O O O Si O O O Si O O O Si O O O O O Si O Si Si Si Si Si Si O O O O O Si Si O O O Si O O Si O Si Si O O Si O Si O O O O Si O O O O O Si O O O O Hf O O O O Hf O O Hf O Hf Hf O O O O O Hf O Hf O Hf O Hf Hf Hf O Hf O Hf O Hf O Hf O O Hf O O Hf O Hf O O O O O O Hf Hf Hf Hf O O O O Hf O O O O O O O O O Hf O O O O O O O Te O Mo O O O O O O Mo O O O O O O O Mo Mo O Te O Mo O Mo", "tags": "110101100111101110000000111110101111000111001001001010011001101110010001122221121222121211112112111212122211222112112211121112211222222211112212111111111111111111111111111111", "positions_angstrom": [[1.886, 5.393, 13.342], [4.669, 4.738, 12.258], [9.562, 9.841, 6.677], [0.0, 7.727, 11.957], [8.583, 8.67, 6.069], [1.254, 4.262, 12.341], [3.768, 2.099, 11.813], [3.155, 3.699, 8.232], [9.185, 4.072, 5.972], [4.13, 6.135, 11.586], [2.608, 0.347, 10.177], [1.64, 8.418, 10.086], [8.182, 7.744, 9.694], [2.905, 9.26, 7.964], [4.248, 8.786, 9.936], [9.499, 4.361, 10.904], [2.812, 9.36, 9.542], [1.441, 1.63, 7.668], [7.373, 2.01, 6.152], [2.531, 6.176, 7.682], [7.741, 3.559, 6.603], [5.068, 5.57, 7.962], [2.299, 7.861, 5.741], [6.284, 1.317, 8.423], [3.001, 0.692, 11.737], [1.211, 3.174, 9.975], [9.76, 7.546, 9.368], [2.39, 1.602, 20.019], [9.574, 0.246, 11.439], [8.574, 0.166, 7.694], [7.724, 10.474, 11.311], [7.752, 3.458, 8.259], [4.901, 9.046, 11.391], [6.96, 2.432, 9.365], [8.271, 5.258, 11.533], [8.141, 0.27, 14.44], [7.122, 0.737, 7.167], [2.515, 6.272, 6.064], [0.587, 4.054, 7.687], [3.786, 9.86, 12.295], [7.662, 1.527, 10.547], [3.703, 5.732, 10.069], [2.121, 0.061, 5.764], [1.067, 1.28, 6.099], [9.951, 7.037, 13.315], [4.037, 5.784, 5.587], [10.129, 0.573, 5.764], [0.999, 5.878, 10.287], [3.575, 5.255, 8.516], [0.416, 9.106, 7.189], [7.422, 1.548, 15.128], [7.108, 8.424, 6.768], [8.795, 6.011, 12.865], [5.492, 5.781, 6.401], [1.964, 9.177, 6.638], [8.107, 9.028, 10.635], [6.061, 10.124, 11.181], [1.657, 3.068, 8.404], [7.347, 8.009, 8.327], [0.612, 4.419, 10.845], [7.722, 6.36, 10.453], [6.373, 9.893, 6.608], [5.082, 7.452, 11.84], [2.809, 6.409, 12.497], [0.47, 7.412, 10.429], [0.985, 2.749, 5.39], [1.237, 5.369, 5.516], [7.224, 4.185, 12.052], [6.233, 7.219, 6.135], [6.572, 4.59, 6.075], [0.334, 4.105, 6.087], [9.335, 8.008, 14.452], [7.771, 6.587, 21.938], [2.415, 8.282, 23.79], [0.652, 3.348, 25.605], [4.164, 7.168, 24.077], [5.91, 5.762, 23.591], [0.576, 1.645, 22.004], [9.934, 1.133, 19.801], [7.668, 0.541, 25.542], [5.896, 5.832, 21.546], [4.16, 3.352, 25.603], [0.658, 0.539, 25.548], [4.158, 1.917, 24.078], [9.24, 8.819, 20.385], [0.664, 7.165, 24.083], [9.868, 5.056, 18.143], [7.656, 3.351, 25.601], [6.79, 6.934, 15.383], [7.778, 9.678, 15.651], [0.845, 9.662, 21.45], [3.448, 8.926, 16.539], [9.406, 4.501, 25.178], [1.134, 5.142, 17.182], [2.367, 5.549, 21.496], [2.402, 0.505, 23.593], [9.267, 0.146, 21.487], [7.473, 10.455, 18.693], [7.043, 0.793, 16.967], [2.406, 4.5, 25.178], [0.685, 8.315, 19.971], [5.908, 3.033, 23.783], [9.574, 5.67, 21.433], [4.156, 5.792, 25.544], [0.654, 1.915, 24.076], [4.17, 8.6, 25.605], [3.921, 2.986, 20.216], [0.567, 6.964, 21.909], [5.909, 4.502, 25.172], [7.664, 8.601, 25.603], [5.914, 8.285, 23.782], [7.411, 8.724, 19.528], [3.264, 3.194, 17.061], [9.407, 5.761, 23.597], [0.619, 2.913, 20.424], [4.085, 1.791, 21.968], [9.417, 9.753, 25.174], [9.417, 8.283, 23.79], [4.115, 6.979, 21.818], [4.304, 9.772, 21.354], [7.762, 1.576, 21.958], [0.669, 8.598, 25.61], [0.265, 9.613, 18.423], [5.927, 0.668, 21.458], [2.561, 0.231, 21.493], [7.659, 1.917, 24.072], [5.917, 9.75, 25.173], [9.487, 4.118, 19.999], [7.262, 9.705, 21.351], [5.911, 0.508, 23.591], [7.655, 5.793, 25.55], [7.664, 7.168, 24.077], [4.16, 0.541, 25.547], [2.405, 3.029, 23.793], [9.412, 0.508, 23.587], [2.4, 5.757, 23.595], [7.917, 7.99, 17.704], [2.308, 7.057, 20.154], [5.682, 1.984, 19.914], [7.575, 0.022, 12.97], [0.658, 5.79, 25.555], [2.415, 9.75, 25.179], [7.697, 5.122, 18.358], [9.406, 3.035, 23.785], [5.971, 7.341, 20.175], [7.391, 2.562, 17.898], [6.932, 4.229, 20.817], [10.139, 6.502, 19.467], [2.226, 4.171, 19.97], [10.357, 1.411, 12.646], [4.995, 0.664, 17.076], [6.752, 3.794, 19.041], [0.643, 4.415, 21.892], [5.073, 4.233, 18.802], [9.781, 0.502, 14.234], [1.616, 0.717, 12.647], [5.032, 9.302, 18.856], [9.458, 0.93, 16.924], [4.08, 7.886, 19.823], [0.419, 2.807, 18.277], [4.223, 4.495, 21.518], [2.691, 4.706, 14.583], [2.662, 9.314, 19.352], [0.97, 2.706, 15.557], [5.738, 3.239, 10.116], [4.112, 6.889, 18.484], [8.226, 7.548, 15.967], [3.628, 10.116, 17.687], [0.677, 6.228, 14.009], [5.571, 3.092, 12.031], [9.211, 6.1, 16.469], [0.232, 0.904, 18.042], [2.081, 0.635, 17.429], [2.017, 3.914, 16.148]]}, "structure_after_r2SCAN": {"cell_angstrom": [10.5, 10.5, 31.0], "elements": "Si O Si O O O O O O Si O O Si O O O Si O O O Si O O O Si O O O O O Si O Si Si Si Si Si Si O O O O O Si Si O O O Si O O Si O Si Si O O Si O Si O O O O Si O O O O O Si O O O O Hf O O O O Hf O O Hf O Hf Hf O O O O O Hf O Hf O Hf O Hf Hf Hf O Hf O Hf O Hf O Hf O O Hf O O Hf O Hf O O O O O O Hf Hf Hf Hf O O O O Hf O O O O O O O O O Hf O O O O O O O Te O Mo O O O O O O Mo O O O O O O O Mo Mo O Te O Mo O Mo", "tags": "110101100111101110000000111110101111000111001001001010011001101110010001122221121222121211112112111212122211222112112211121112211222222211112212111111111111111111111111111111", "positions_angstrom": [[2.001, 5.619, 13.332], [4.758, 4.809, 12.282], [9.562, 9.841, 6.677], [-0.027, 7.673, 11.815], [8.583, 8.67, 6.069], [1.442, 4.428, 12.353], [3.86, 2.151, 11.861], [3.155, 3.699, 8.232], [9.185, 4.072, 5.972], [4.244, 6.192, 11.551], [2.77, 0.395, 10.17], [1.585, 8.551, 10.062], [8.266, 7.74, 9.632], [2.905, 9.26, 7.964], [4.22, 8.712, 9.951], [9.64, 4.491, 11.004], [2.836, 9.393, 9.537], [1.441, 1.63, 7.668], [7.373, 2.01, 6.152], [2.531, 6.176, 7.682], [7.741, 3.559, 6.603], [5.068, 5.57, 7.962], [2.299, 7.861, 5.741], [6.284, 1.317, 8.423], [3.159, 0.716, 11.734], [1.25, 3.212, 9.999], [9.811, 7.449, 9.226], [2.12, 2.335, 19.695], [9.757, 0.296, 11.293], [8.574, 0.166, 7.694], [7.848, 10.493, 11.132], [7.752, 3.458, 8.259], [5.026, 9.041, 11.31], [6.98, 2.439, 9.34], [8.358, 5.338, 11.593], [8.2, 0.571, 14.179], [7.122, 0.737, 7.167], [2.515, 6.272, 6.064], [0.587, 4.054, 7.687], [4.005, 9.919, 12.276], [7.782, 1.55, 10.457], [3.766, 5.716, 10.072], [2.121, 0.061, 5.764], [1.067, 1.28, 6.099], [9.974, 7.164, 13.258], [4.037, 5.784, 5.587], [10.129, 0.573, 5.764], [1.146, 5.92, 10.197], [3.575, 5.255, 8.516], [0.416, 9.106, 7.189], [7.314, 1.838, 14.67], [7.108, 8.424, 6.768], [8.811, 6.081, 12.967], [5.492, 5.781, 6.401], [1.964, 9.177, 6.638], [8.34, 9.072, 10.504], [6.204, 10.056, 10.956], [1.657, 3.068, 8.404], [7.347, 8.009, 8.327], [0.746, 4.514, 10.864], [7.811, 6.42, 10.496], [6.373, 9.893, 6.608], [5.261, 7.465, 11.784], [2.942, 6.585, 12.457], [0.51, 7.415, 10.307], [0.985, 2.749, 5.39], [1.237, 5.369, 5.516], [7.322, 4.213, 12.024], [6.233, 7.219, 6.135], [6.572, 4.59, 6.075], [0.334, 4.105, 6.087], [9.386, 8.31, 14.238], [7.581, 7.335, 21.62], [2.224, 9.035, 23.49], [0.461, 4.101, 25.305], [3.973, 7.921, 23.777], [5.719, 6.514, 23.291], [0.379, 2.365, 21.73], [9.665, 1.879, 19.531], [7.478, 1.294, 25.242], [5.712, 6.548, 21.214], [3.969, 4.105, 25.304], [0.468, 1.292, 25.248], [3.967, 2.67, 23.779], [9.048, 9.535, 20.161], [0.473, 7.918, 23.784], [9.817, 5.674, 17.92], [7.465, 4.104, 25.301], [6.801, 7.366, 15.148], [7.86, 10.07, 15.449], [0.65, 10.42, 21.163], [3.04, 9.462, 16.265], [9.216, 5.254, 24.878], [1.17, 5.742, 16.988], [2.192, 6.273, 21.21], [2.212, 1.258, 23.293], [9.056, 0.879, 21.206], [7.203, 10.986, 18.203], [6.769, 1.367, 16.528], [2.215, 5.253, 24.878], [0.486, 9.048, 19.715], [5.717, 3.786, 23.483], [9.396, 6.414, 21.155], [3.966, 6.545, 25.245], [0.463, 2.668, 23.776], [3.98, 9.353, 25.305], [3.627, 3.762, 19.626], [0.387, 7.723, 21.627], [5.718, 5.255, 24.872], [7.473, 9.354, 25.303], [5.724, 9.038, 23.482], [7.274, 9.372, 19.225], [3.126, 3.653, 17.419], [9.216, 6.514, 23.298], [0.392, 3.645, 20.202], [3.856, 2.565, 21.616], [9.226, 10.506, 24.874], [9.227, 9.036, 23.49], [3.937, 7.716, 21.548], [4.118, 10.541, 21.008], [7.553, 2.353, 21.672], [0.478, 9.35, 25.311], [-0.058, 10.356, 18.149], [5.707, 1.496, 21.152], [2.374, 1.003, 21.186], [7.469, 2.67, 23.772], [5.726, 10.503, 24.874], [9.295, 4.843, 19.815], [7.041, 10.543, 20.929], [5.721, 1.261, 23.291], [7.464, 6.546, 25.25], [7.473, 7.921, 23.778], [3.97, 1.294, 25.247], [2.214, 3.782, 23.493], [9.222, 1.26, 23.287], [2.21, 6.51, 23.295], [7.798, 8.428, 17.512], [2.132, 7.818, 19.904], [5.476, 2.802, 19.571], [7.706, 0.069, 12.768], [0.467, 6.543, 25.255], [2.225, 10.503, 24.879], [7.705, 5.547, 17.936], [9.215, 3.788, 23.485], [5.758, 8.112, 19.89], [6.842, 3.156, 17.38], [6.732, 5.001, 20.407], [10.002, 7.2, 19.21], [1.929, 4.943, 19.668], [10.55, 1.508, 12.396], [4.711, 1.155, 16.509], [6.524, 4.441, 18.644], [0.473, 5.156, 21.663], [4.948, 5.115, 18.382], [9.818, 0.904, 14.059], [1.738, 0.691, 12.603], [4.698, 10.028, 18.484], [9.205, 1.704, 16.647], [3.858, 8.647, 19.552], [0.156, 3.568, 18.041], [4.032, 5.252, 21.004], [2.846, 5.044, 14.641], [2.394, 10.03, 19.05], [0.962, 3.293, 15.548], [5.789, 3.246, 10.127], [3.92, 7.603, 18.247], [8.192, 8.047, 15.758], [3.324, 10.745, 17.285], [0.754, 6.431, 13.962], [5.651, 3.17, 12.034], [9.27, 6.654, 16.254], [-0.03, 1.62, 17.764], [1.788, 1.284, 17.105], [2.056, 4.409, 16.212]]}, "run_times": ["melt and quench of 2 cells with the learned potential PET-MAD, 64 runs (174 atoms): 2,649 to 7,517 s each on 4 vCPUs (AMD EPYC, Intel Xeon).", "r²SCAN relaxation, 128 runs (174 atoms): 119 to 996 s each on 16 vCPUs (AMD EPYC, Intel Xeon).", "HSE06 single point, 4 runs (174 atoms): 611 to 1,104 s each on 16 vCPUs (AMD EPYC, Intel Xeon)."]}